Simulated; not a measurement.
{"formula": "CaRhIrP2", "space_group": "P3_221", "property": "Bader charges", "method": {"name": "r²SCAN, with Bader's analysis of the density", "program": "our DFT code", "known_error": "In our tests on over 100 crystals, our DFT code's and VASP's mean charges of an element differed by 0.01 e in the median, and by about 0.3 e at most, in perchlorates, where our DFT code's match a calculation with all the electrons."}, "notes": ["A Bader charge is not an oxidation state: in a salt it's usually smaller, and in an alloy it also counts how the atoms share the space.", "Our own script averages the atoms' charges, and gives any maximum of the density on a bond between two like atoms of a non-metal or metalloid to those atoms.", "The values leave out spin–orbit coupling."], "caution": "The crystal's structure or ground state is in some doubt; see the notes after the results.", "values": {"mean_charges_e": {"Ca": 1.46, "Rh": -0.3, "Ir": -0.61, "P": -0.27}, "mean_basin_volumes_Å3": {"Ca": 13.6, "Rh": 18.1, "Ir": 22.9, "P": 17.0}}, "structure": {"cell": {"a": 6.625, "c": 6.993}, "sites": [["Ca", "3a", 0.3963, 0, "2/3"], ["Rh", "3a", 0.8661, 0, "2/3"], ["Ir", "3b", 0.4814, 0, "1/6"], ["P", "6c", 0.1146, 0.7758, 0.0419]], "relaxed_in": "r²SCAN", "starting_structure": "a calculated one, made by putting other elements into a structure from the Materials Project or the Crystallography Open Database and relaxing it with the learned potential PET-OMat"}, "ground_state": {"method": "r²SCAN", "program": "our DFT code", "energy_above_hull_meV_per_atom": 0, "magnetic_order": "none"}, "notes_on_the_results": {"notes": ["The remaining notes are on the crystal's structure and ground state.", "In r²SCAN, a gap as narrow as this crystal's is often half the real one, or less."]}, "run_times": {"this_property": ["Our DFT code, r²SCAN single point with Bader charges (15 atoms, 144 k-points): 56 s on 4 vCPUs (AMD EPYC)."]}}